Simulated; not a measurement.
{"formula": "Na2CuF5", "space_group": "Imm2", "property": "Bader charges", "method": {"name": "r²SCAN, with Bader's analysis of the density", "program": "our DFT code", "known_error": "In our tests on over 100 crystals, our DFT code's and VASP's mean charges of an element differed by 0.01 e in the median, and by about 0.3 e at most, in perchlorates, where our DFT code's match a calculation with all the electrons."}, "notes": ["A Bader charge is not an oxidation state: in a salt it's usually smaller, and in an alloy it also counts how the atoms share the space.", "Our own script averages the atoms' charges, and gives any maximum of the density on a bond between two like atoms of a non-metal or metalloid to those atoms.", "The remaining notes are on the crystal's structure and ground state.", "r²SCAN can choose the wrong magnetic order, or give one to a crystal that really has none."], "caution": "The crystal's structure or ground state is in some doubt; see the notes after the results.", "structure": {"cell": {"a": 3.787, "b": 8.217, "c": 7.525}, "sites": [["Na", "4d", 0, 0.2691, 0], ["Cu", "2a", 0, 0, 0.2956], ["F", "2a", 0, 0, 0.0496], ["F", "2a", 0, 0, 0.5433], ["F", "2b", 0, 0.5, 0.8053], ["F", "4d", 0, 0.2283, 0.3031]], "relaxed_in": "r²SCAN", "starting_structure": "a calculated one from the Alexandria database"}, "values": {"mean_charges_e": {"Na": 0.92, "Cu": 1.72, "F": -0.71}, "mean_basin_volumes_Å3": {"Na": 9.1, "Cu": 6.8, "F": 16.7}}, "ground_state": {"method": "r²SCAN", "program": "our DFT code", "energy_above_hull_meV_per_atom": 60, "magnetic_order": "antiferromagnetic"}, "notes_on_the_results": {"notes": ["The basins leave out 8% of the cell, where the density is under 0.001 electrons per bohr³.", "The remaining notes are on the crystal's structure and ground state.", "Started from a learned potential's guess instead, DFT relaxes the crystal into another form, with space group Immm and 14.41 Å³ per atom, which is 11 meV per atom lower, and which the energy above the hull doesn't count.", "Without a U, the gap in r²SCAN of a compound with moments on an open d shell can be several times too narrow."]}, "run_times": {"this_property": ["Our DFT code, r²SCAN single point with Bader charges (16 atoms, 175 k-points, spin-polarised): 38 s on 16 vCPUs (Intel Xeon)."]}}